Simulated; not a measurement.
{"formula": "Fe3Ge", "space_group": "I4/mmm", "property": "plasma frequency and Fermi velocity", "method": {"name": "r²SCAN", "program": "The DFT code and BoltzTraP2 26.3.1", "known_error": "In our tests on 28 metals, its plasma frequencies missed the measured ones by 13% in the median and were mostly too high, most of all in the magnets Fe and FeSn, at 1.7 and 2.6 times the measured."}, "notes": ["BoltzTraP2 interpolated the bands from 380 irreducible k-points. The sums over the Fermi surface are at 300 K, without spin–orbit coupling. The plasma frequency is Drude's, unscreened. All electrons are taken to have one mean free path λ, which isn't calculated. Correlations that make electrons heavier are left out.", "These are the figures of the magnetic order that is given, and can change much with that order.", "The remaining notes are on the crystal's structure and ground state.", "r²SCAN puts the magnetic metals Cr, Fe and Co too low in energy beside many of their compounds, so one that has been made can seem unstable, most of all where that element is among its competing phases.", "r²SCAN can give a metal moments that are too large, or that the real one lacks, and can choose the wrong order."], "values": {"plasma_frequency_eV": 6.19, "rms_fermi_velocity_1e5_m_per_s": 5.64, "resistivity_times_mean_free_path_1e-16_ohm_m2": 8.69, "lowest_plasma_frequency_eV": 6.17, "highest_plasma_frequency_eV": 6.24, "resistivity_times_mean_free_path_along_best_axis_1e-16_ohm_m2": 8.53, "resistivity_times_mean_free_path_along_worst_axis_1e-16_ohm_m2": 9.05, "spin_polarisation_of_current_percent": 67}, "structure": {"cell": {"a": 3.79, "c": 6.791}, "sites": [["Fe", "2a", 0, 0, 0], ["Fe", "4d", 0, 0.5, 0.25], ["Ge", "2b", 0, 0, 0.5]], "relaxed_in": "r²SCAN", "starting_structure": "a calculated one from the Open Quantum Materials Database"}, "ground_state": {"method": "r²SCAN", "program": "dft", "energy_above_hull_meV_per_atom": 48, "magnetic_order": "ferromagnetic"}, "notes_on_the_results": {"notes": ["The plasma frequency is 6.17 eV in the ab plane and 6.24 along c, with a root mean square of 6.19.", "The resistivity times λ is 8.53 × 10⁻¹⁶ Ω m² in the ab plane and 9.05 along c, with a harmonic mean of 8.69.", "The mean plasma frequency is 5.65 eV for the majority spin and 2.52 eV for the minority spin, which add in squares. In these sums the two spins have 0.18 and 0.38 states per eV and atom, with root-mean-square velocities of 9.14 and 2.78 × 10⁵ m/s. With one relaxation time, the current's spin polarisation is 67%, in favour of the majority spin.", "The remaining notes are on the crystal's structure and ground state.", "The crystal lies 48 meV per atom above another structure of this formula, one from the Materials Project in space group Pm-3m."]}, "run_times": {"this_property": ["r²SCAN single point with band energies, 3 runs (4 atoms, 4,500 k-points, spin-polarised): from 10 s (bands at 163 k-points) to 13 s (bands at 320 k-points) on 16 vCPUs (AMD EPYC), summing to 35 s.", "BoltzTraP2, band interpolation and Boltzmann transport, 2 runs (4 atoms, 6 bands): 18 s (163 irreducible k-points) and 18 s (380 irreducible k-points) on 4 vCPUs (AMD EPYC).", "Together these used 12 vCPU-minutes."]}}